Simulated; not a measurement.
{"formula": "ZrZn2", "space_group": "Fd-3m", "property": "a calculation that gave no result", "of": "relaxed structure and ground state", "method": {"name": "OFR2", "program": "VASP 6.6.1", "in_general": "The crystal is relaxed with density functional theory in VASP, a plane-wave PAW code, using OFR2, a meta-GGA functional that takes the density's Laplacian in place of the orbitals' kinetic energy, with spin. DFT starts from a learned potential's guess (PET-MAD or PET-OMat) where that lies near the starting structure, and from the starting structure too where the guess goes far. A few collinear magnetic orders are tried wherever a moment survives, and the relaxation keeps the starting symmetry unless such an order lowers it. All this is at 0 K, for perfectly ordered crystals, without zero-point energy, spin–orbit coupling, a Hubbard U or long-range dispersion forces. VASP gives the energies, forces and stresses, and our own optimiser moves the atoms and the cell, with the stress corrected for the finite cutoff. In our tests 14 of 17 magnets with up to four atoms gave a result, for 4 to 38 core-hours each, and most larger ones hadn't after three hours on 16 CPUs. Its stress missed its energy's slope by enough to move the volumes of elemental H, Mn and Fe by 4 to 5%, and its forces on Zr were noisy by up to 0.08 eV/Å. Two elements that it doesn't take here converged in it to energies that seem too low by over 0.1 eV per atom, and a compound could do the same."}, "notes": ["Its times may leave out other runs that it had begun."], "structure": {"relaxed_in": null, "starting_structure": "a measured one from the Crystallography Open Database", "before_relaxation": {"space_group": "Fd-3m", "origin_choice": 2, "cell": {"a": 7.397}, "sites": [["Zr", "8a", 0.125, 0.125, 0.125], ["Zn", "16d", 0.5, 0.5, 0.5]]}}, "notes_on_the_results": {"notes": ["The electrons did not reach self-consistency."]}, "run_times": {"this_calculation": ["VASP, OFR2 single point, 7 runs: from 18 min (6 atoms, 4×4×4 k-mesh, spin-polarised, light settings) to 2.3 h (12 atoms, 108 k-points, spin-polarised, light settings) on 4 vCPUs, summing to 9.4 h.", "VASP, OFR2 single point (12 atoms, 108 k-points, spin-polarised, light settings): 51 min on 16 vCPUs (AMD EPYC).", "The learned potential PET-OMat, finite-difference Hessian to precondition DFT's relaxation, 4 runs: from 7 s to 12 s (both of those: 6 atoms) on 4 vCPUs, summing to 38 s.", "VASP, OFR2 relaxation, with its SCF unconverged (6 atoms, 6×6×6 k-mesh, spin-polarised): 45 min on 16 vCPUs (AMD EPYC).", "VASP, check of an input that wasn't run, unfinished, 5 runs: 1 to 2 s each on 16 vCPUs, summing to 8 s.", "VASP, OFR2 relaxation, 4 runs (spin-polarised): from 23 min (6 atoms, 6×6×6 k-mesh, 4 steps) to 80 min (12 atoms, 108 k-points, 10 steps) on 16 vCPUs, summing to 3.7 h.", "VASP, OFR2 single point, with its SCF unconverged, 6 runs (spin-polarised): from 1.7 h (12 atoms, 256 k-points) to 3.6 h (24 atoms, 108 k-points, light settings) on 16 vCPUs, summing to 15 h.", "VASP, OFR2 single point with band energies, with its SCF unconverged, 2 runs (6 atoms, 8×8×8 k-mesh, spin-polarised): 27 to 29 min each on 16 vCPUs (Intel Xeon).", "Together these used 371 vCPU-hours."]}}